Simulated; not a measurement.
{"film": "Ni", "face": "Ni(111)", "precursor": "Ni(Me-amd)2", "co_reactants": ["O2", "H2"], "abbreviations": {"HMe-amd": "N,N'-dimethylacetamidine, C4H10N2", "Me-amd": "N,N'-dimethylacetamidinate, C4H9N2"}, "about": "A calculated cycle of thermal atomic layer deposition (ALD), in growth on one face of the film itself, so it says nothing of nucleation on another material. Its values are calculated, and use a measurement only where they say so. The precursor and the process may never have been tried, and volatility wasn't calculated. * marks an adsorbed species, (g) a gas and (s) a solid. Formulas show which atoms are joined, and no multiple bonds.", "caveat": "In rev-vdW-DF2's tests of this slab with Cl, CO and an adatom, a finer k-mesh than the energies' moved an energy of adsorption by up to 0.01 eV (0.8%), a wider cell (where the site was the same) by 0.007 eV (0.4%), and more held layers by 0.01 eV (0.6%), where the percentages are of those energies' mean size. r²SCAN+rVV10 makes the clean slab a stronger magnet than rev-vdW-DF2 does (0.81 μB an atom against 0.65), and can stand apart on it: counted from CH₄ and H₂, it puts a C atom 0.48 eV higher, against at most 0.13 on the pure metals without spin.", "series": ["Thermal ALD on Ni(111) with O2 and then H2, in which the metal's precursor changes", "Thermal ALD on Ni(111) from Ni(Me-amd)2, in which the co-reactant changes", "Thermal ALD from Ni(Me-amd)2 and O2 and then H2, in which the film or its face changes"], "conditions": "Ni(Me-amd)2 at 10 Pa for 2 s, then O2 at 100 Pa for 10 s, then H2 at 100 Pa for 10 s, each followed by 5 s in vacuum.", "method": {"slab": "The slab was cut from the crystal at rev-vdW-DF2's lattice (a = 3.497 Å), and is 6.1 Å thick, with its lowest 50% of atoms held. It's a magnet in rev-vdW-DF2, with up to 0.7 μB on an atom, and the learned potentials that proposed its structures take no spin.", "dft": "Plane-wave PAW DFT in our DFT code. Each adsorbed fragment and each step was calculated alone on a slab about 11 to 14 Å wide. Learned potentials proposed poses and paths, and rev-vdW-DF2 gave the structures and the adsorbates' harmonic vibrations. r²SCAN+rVV10, optB88-vdW and RPBE are single points on those. optB88-vdW is close kin to rev-vdW-DF2, so their agreement shows little. RPBE has no dispersion, and can leave a molecule unbound on those structures, which acts as a false barrier to its landing, so its kinetics means little for bulky precursors.", "network": "The steps were listed by rule: the loss of each ligand, the scissions of small fragments, chosen transfers of H and of ligands, and the ways to volatile products. A step outside that list may be faster. A metal complex or silane that any of our cycles doses is taken only in the pose in which it lands, even where a step makes it on the face. Some have a form that is lower by 0.2 to about 2 eV, so such a step can be far too slow. A larger ligand breaks down only by the one or two routes that a rough search with the learned potential PET-MAD found easiest, and takes H in one order. That choice matters: for one Ru precursor, adding other cycles' carbon fragments cut the growth 7 to 600 times, and the precursor's own deposition thousands of times.", "rates": "Harmonic transition-state theory, on the adsorbates' own modes less a saddle's lowest, with those under 50 cm⁻¹ raised to that, and ideal gases with their full entropy. There's no tunnelling, and equivalent paths count once. Diffusion and a molecule's landing in its adsorbed state are assumed to have no barrier. An atom joins or leaves a solid, with no barrier, as a bare adatom. On a flat face a lone one usually lies well above the solid, so the last ligand may leave more easily at a real step or island. A metal atom can also do so with one of the face's O, as at a kink, and in a further run with one halogen. Either can give etching, which may or may not be real. Where DFT's layers of a compound film's own elements, or of Al or Zn, gather into islands, atoms also pass straight between those and the solids, which can speed etching as well as growth, though a step's values are a lone adatom's. Other atoms first have to leave theirs.", "simulation": "Our own mean-field rate equations, with 15 sites a nm² and nothing fitted to measurements, ran from the clean face for up to 100 cycles. Residues can go on building up for thousands, so even a growth that isn't marked as still changing may later fall, or stop. By-products never return, one with a metal, Si or B but no C or H leaves no faster than its vapour pressure in that functional allows (where it isn't also a reactant, and the calculated solids and 100 Pa of O2 can make it up; RPBE's is often many powers of ten above the others', and can give false etching), and the face keeps its structure. In a cycle, residues stay on top and block the face, and a solid that their chemical potentials favour is only noted. The precursor was also run by itself, on the steps that all its cycles on this face share, and once more with its metal's carbides, nitrides, oxides and phosphides free to grow and one atomic layer of the film within reach. Any carbon of its own can also become graphite, with no barrier, in a third such run, and in no other. In those three its own O, and its N except on a nitride, are crowded as its other fragments are. No other solid has a surface of its own, so the model can miss the growth of an oxide that ends a real window. The cycles ended sooner only where they repeated exactly, or were very slow to integrate. Any others are marked as still changing if their deposit varied by over 5% plus 0.005 atoms a nm² in the last 30, unless they swing. A swing's mean can depend on the time steps. Bare foreign adatoms that are under 1e-20 a site name no solid, unless the face also holds islands of them, or bare carbon chains.", "crowding": "A fragment's binding weakens as in DFT's layers of it, or of one with the same two or more atoms other than H, and steeply beyond the densest, which a small cell can make too sharp for a large ligand. Any other, and NH3, is raised by the layer's spreading pressure times its van der Waals footprint, and if it's volatile by at most its binding. Any attraction in DFT's layers is left out, unless single atoms gather into islands. A gas with a calculated vapour pressure counts as volatile above 1e-4 Pa, a sharp switch that can itself start or stop the growth. Only this cycle's own layers lend their curves, so another cycle on this face may crowd the same fragment differently. A molecule that may lie on top of the layer takes almost no room, so one that evaporates slowly can pile up past a layer. A metal complex's saddle is raised as its reactants are, and any other by the mean of its two sides. There are no hydrogen bonds between unlike species, so NH3 and H2O are hindered too much. In 5678 of our rev-vdW-DF2 calculations of a fragment or a saddle in a layer of another, made after this rule was chosen, the mean rise was 0.52 eV, and 0.80 eV by this rule, whose mean error was 0.50 eV (77% of the rises' mean size). 40% of those layers were of O, CO, Cl or F, and 75% on pure metals. A full layer can jam, since a step's products need their whole size in it, which can give a false lack of growth. Growth can be very sensitive to those sizes: making one residue 7% smaller cut one cycle's a hundredfold, and giving fragments that differ only in H their own sizes, in place of one, moved some onsets by over 200 K, in several functionals alike. The model also assumes that H crowds only H, that bare metal atoms crowd only each other, that a co-reactant's own O, N, halogen, Si, B, Al or Zn species crowd only each other (but for O beside a halide or oxide precursor), and that all the rest crowd each other. In DFT's layers those groups do crowd each other. The assumption stands in for a real layer's defects and for reactions on top of it, so the groups' amounts can add up to more than a real face holds. One further run has a single group. Where a layer was calculated in two cells, and its lone fragment binds more strongly in the wider one than in the narrower, that gain is left out, as is any smaller repulsion."}, "checks_against_measurements": ["This model missed our pass mark against published processes (70% of each outcome right, and temperatures within 50 K, better than guessing their median and 75% in order). So did an earlier version, whose cases guided its changes. It ran at its own doses, on flat faces, and is fitted to no case, but wasn't built blind to any. Growth counted, self-limited or not, at any temperature that the paper tried, unless one foreign solid stayed favoured. The figures are rev-vdW-DF2's. Its new cases are too few for a pass. Of 6 processes that grew the metal, it grew it in 3, but all of those are just old cases with one more dose. In 6 that grew an oxide or a nitride, it grew no metal, but nothing else either. For 7 precursors, its temperatures of decomposition were a mean 219 K from the published ones (42% of the absolute temperature; +162 K with its sign), or 120 K (23%; +40 K) if their carbon can become graphite, against 85 K for guessing their median. Many of the published ones are only upper bounds, and one is disputed. On the old cases, which are no test of the changes, it grew the metal in 19 of the 24 that did (RPBE in 4, and rev-vdW-DF2 in 2 if every adsorbate crowds every other), and wrongly in 3 of the 11 that didn't. It was off by 78 K (16%; +58 K) in 18 lowest reported temperatures of growth, against 47 K for guessing, and by 267 K (50%; +255 K) in 8 of decomposition, or 126 K (24%; +37 K) with graphite, against 86 K. Temperatures outside 50 to 650 °C count as those ends, and without graphite 9 of the 15 precursors didn't decompose below 650 °C. Most of the processes that grew the metal burn the ligands of Ru, Rh or Ir, and none confirms the model's growth from a chloride, or of a silicide or an aluminide.", "The model also missed our pass mark on published processes for Co, Cu, Ni, Pt, W and four nitrides, with no silicide or aluminide among them. They were listed beforehand, but the model was then changed after runs on closely related cycles, and a few weren't calculated. In rev-vdW-DF2 it grew the metal in 13 of 15 that did (7 if every adsorbate crowds every other, and 4 in RPBE), though two of those were only a Cu precursor's own decomposition. The count stayed at 13 until more of nitrogen's steps were added, which made it 14, but that came after these results had been seen, so the gain is no test. It grew the metal in just 2 of 12 more that had been set aside as poorer tests. It grew a conducting nitride in 2 of 10 that did, and only from 450 °C. Of 28 that gave an oxide, another nitride or nothing, it wrongly grew the conductor in 11 (4 with that crowding), and nothing in 14. With O₂ or O₃ as the only co-reactant, all 12 processes of Co, Cu, Ni and W really gave oxides, but it gave the metal in 7. It was off by a mean 122 K (23% of the absolute temperature; +89 K with its sign) in 11 lowest reported temperatures of growth, most of all on the nitrides, against 79 K for guessing their median. In 11 temperatures of decomposition, many only bounds and none on Cu or Ni, it was off by 264 K (51%; +264 K), or 135 K (26%; +84 K) with graphite, against 66 K. Those figures count as 650 °C the 2 that didn't grow below that, and the 7 that didn't decompose (1 with graphite).", "Against the tabulated enthalpies of 26 whole reactions of 12 precursors (halides, carbonyls and RuO₄), for each molecule of precursor, the mean absolute error was 1.57 eV (47% of the mean size) in rev-vdW-DF2, 1.59 (47%) in r²SCAN+rVV10, 1.94 (57%) in optB88-vdW and 1.76 (52%) in RPBE. Every one was too far uphill in every method, so the methods' spread doesn't show this error. VASP repeated three of them in all but RPBE, and was a further 0.05 to 0.36 eV uphill (2% to 13% of the error). In rev-vdW-DF2, 93 differences between them of over 0.3 eV (5.1 on average) were 15% off, and 95% had the right sign. So rev-vdW-DF2 missed our pass mark (0.5 eV and 15%). For 3 that burn two precursors' ligands, the mean absolute error was 5.53 eV (8.9% of the mean size) in rev-vdW-DF2, 4.46 (7.1%) in r²SCAN+rVV10, 5.67 (9.1%) in optB88-vdW and 4.88 (7.8%) in RPBE. So rev-vdW-DF2 missed our pass mark (the same).", "Against 15 barriers of small molecules on Ru, Rh, Ir and NiAl, derived from measurements (three are those of functionals that match molecular beams, one of them RPBE), the mean absolute error was 0.41 eV (46% of the mean size) in rev-vdW-DF2, 0.50 (55%) in r²SCAN+rVV10, 0.35 (39%) in optB88-vdW and 0.16 (18%) in RPBE. On average rev-vdW-DF2 put the 7 from the gas 0.56 eV (77%) too low, the 5 splittings on the surface 0.29 eV (31%) too low and the 3 recombinations 0.28 eV (22%) too high. In rev-vdW-DF2, 29 differences between them of over 0.2 eV (0.87 on average) were 58% off, and 86% had the right sign. So rev-vdW-DF2 missed our pass mark (0.2 eV and 25%, with differences under 50% off and 85% right in sign). RPBE met it. Trends between faces are barely tested. No measured case had a halogen, a precursor or a large ligand, or was on Mo or a silicide.", "Against 9 binding energies of H, O and small molecules on Ru, Rh and Ir, derived from measurements, the mean absolute error was 0.33 eV (29% of the mean size) in rev-vdW-DF2, 0.49 (43%) in r²SCAN+rVV10, 0.33 (29%) in optB88-vdW and 0.29 (25%) in RPBE. In rev-vdW-DF2, all of them were too strong. RPBE's error is mostly that of NH₃ and two alkanes, which it binds too weakly or not at all. In rev-vdW-DF2, 7 differences between them of over 0.2 eV (0.61 on average) were 25% off, and 100% had the right sign. So rev-vdW-DF2 missed our pass mark (0.2 eV and 25%, with differences under 50% off and 85% right in sign). Trends between faces are barely tested. No measured case had a halogen, a precursor or a large ligand, or was on Mo or a compound."], "this_network": {"fragments": 93, "steps": {"with a saddle": 176, "with an estimated top": 1}, "layers": 17}, "how_steps_are_given": "Each functional's list is the reaction energy and the barrier (electronic, in eV), and log10 of the rate constant per second at 200, 300 and 400 °C. All are for the bare face, and count from reactants that lie apart, so crowding changes them. A rate is the constant times each reactant's coverage, and a landing's is for one site at its dose's pressure. The bonds and the prefactor are rev-vdW-DF2's, and the prefactor goes with the electronic barrier at 300 °C. The lists of fastest steps rank only scissions, chosen transfers and desorption, and not additions or most other reverse steps, which may be faster.", "cycle": {"simulation": "rev-vdW-DF2's at 275 °C", "outcome": "self-limited growth", "its last cycle's balance for each Ni atom, to two figures, without traces but with side reactions, which an endless supply of gas can make huge": "Ni(Me-amd)2(g) + 6.1 H2(g) + 9.5 O2(g) → Ni(s) + 0.059 C2H4(g) + 3.8 CO2(g) + 3.3 HCN(g) + 0.22 N2(g) + 0.73 CH4(g) + 0.31 NH3(g) + 11 H2O(g)", "route": "One closed route along that cycle's net flows, for one unit of Ni. Others run beside it, so its net reaction needn't be the balance. On balance this route takes up no H2.", "net": {"reaction": "Ni(Me-amd)2(g) + 15/2 O2(g) → Ni(s) + 4 CO2(g) + 4 HCN(g) + 7 H2O(g)", "electronic energy, and free energy at 200, 300 and 400 °C with each gas at 1 bar, in eV": {"rev-vdW-DF2": [-26.04, -30.78, -31.72, -32.65], "r²SCAN+rVV10": [-25.31, -30.06, -30.99, -31.92], "optB88-vdW": [-26.11, -30.85, -31.78, -32.72], "RPBE": [-26.63, -31.37, -32.3, -33.23]}, "agreement": "The functionals agree on the sign at 300 °C, where they differ by up to 1.31 eV, or 4% of its mean size.", "by_other_methods": {"about": "Enthalpy at 298 K, partly from measurement. The gases and the solid's free atoms are in each method, in Gaussians, with rev-vdW-DF2's vibrations. The atoms condense by their elements' measured enthalpies of sublimation (CRC Handbook, 2000), and a compound forms from its elements in rev-vdW-DF2. It has no spin–orbit coupling, whose lowering of a heavy atom would put deposition further downhill. No rate or simulation uses it. Against the tabulated enthalpies of 12 reductions of gaseous halides and oxides by H₂, the mean absolute error was 0.46 eV (20% of the mean size) in ωB97M-V, 0.55 (23%) in ωB97M(2) and 0.35 (15%) in CCSD(T). So ωB97M-V missed our pass mark (0.5 eV and 15%). On the 26 reactions by which the slabs' methods were checked, the mean absolute error was 0.72 eV (21% of the mean size) in ωB97M-V, 0.85 (25%) in ωB97M(2) and 0.32 (9.4%) in CCSD(T). On the 3 that burn ligands, the mean absolute error was 1.68 eV (2.7% of the mean size) in ωB97M-V, 1.68 (2.7%) in ωB97M(2) and 0.32 (2.1%) in CCSD(T) (on the 1 that gave a value). No scored case had Rh or Ir. The double hybrid ωB97M(2) can break down on Ni and Co complexes: it gives 4.0 eV for Ni(CO)4 → Ni + 4 CO, over twice CCSD(T)'s 1.9. No scored case had Co.", "enthalpy_at_25_°C_eV": {"CCSD(T)": -29.6, "ωB97M-V": -28.96, "ωB97M(2)": -28.42}}}, "doses": [{"dose": "Ni(Me-amd)2", "sum": "Ni(Me-amd)2(g) → Ni(s) + 2 CNC(CH3)NC* + 6 H2(g)", "steps": [{"step": "Ni(Me-amd)2(g) → Ni(Me-amd)2*", "rev-vdW-DF2": [-3.37, 0.0, 3.7, 3.7, 3.7], "r²SCAN+rVV10": [-3.81, 0.0, 3.7, 3.7, 3.7], "optB88-vdW": [-3.37, 0.0, 3.7, 3.7, 3.7], "RPBE": [0.29, 0.29, -11.0, -10.4, -9.9]}, {"step": "Ni(Me-amd)2* → Ni(CH3NC(CH3)NCH2)(Me-amd)* + H*", "rev-vdW-DF2": [-0.22, 0.6, 8.1, 9.0, 9.6], "r²SCAN+rVV10": [-0.15, 0.65, 7.5, 8.5, 9.2], "optB88-vdW": [-0.14, 0.7, 7.0, 8.1, 8.9], "RPBE": [-0.05, 0.75, 6.5, 7.7, 8.5], "bonds_at_the_saddle": "C–H 1.52 Å", "log10_prefactor": 14.3}, {"step": "Ni(CH3NC(CH3)NCH2)(Me-amd)* → Ni(Me-amd)* + CH3NC(CH3)NCH2*", "note": "Its top is the highest of several saddles.", "rev-vdW-DF2": [0.31, 0.99, 4.6, 6.4, 7.7], "r²SCAN+rVV10": [0.08, 0.76, 7.0, 8.5, 9.5], "optB88-vdW": [0.18, 0.97, 4.9, 6.7, 7.9], "RPBE": [-0.65, 0.55, 9.3, 10.3, 11.1], "bonds_at_the_saddle": "Ni–N 2.63 Å", "log10_prefactor": 15.2}, {"step": "Ni(Me-amd)* → Ni* + Me-amd*", "rev-vdW-DF2": [0.19, 0.41, 8.8, 9.5, 10.0], "r²SCAN+rVV10": [0.18, 0.51, 7.7, 8.6, 9.3], "optB88-vdW": [0.21, 0.4, 8.9, 9.6, 10.1], "RPBE": [0.19, 0.33, 9.6, 10.2, 10.6], "bonds_at_the_saddle": "Ni–N 3.47 Å", "log10_prefactor": 13.1}, {"step": "Me-amd* → CH3NC(CH3)NCH2* + H*", "rev-vdW-DF2": [-0.19, 0.55, 8.7, 9.5, 10.1], "r²SCAN+rVV10": [-0.1, 0.64, 7.8, 8.7, 9.4], "optB88-vdW": [-0.12, 0.65, 7.6, 8.6, 9.3], "RPBE": [-0.04, 0.69, 7.3, 8.3, 9.1], "bonds_at_the_saddle": "C–H 1.52 Å", "log10_prefactor": 14.4}, {"step": "CH3NC(CH3)NCH2* → CH3NC(CH3)NCH* + H*", "times": "2", "rev-vdW-DF2": [-0.09, 0.57, 8.6, 9.4, 10.0], "r²SCAN+rVV10": [-0.03, 0.6, 8.2, 9.1, 9.8], "optB88-vdW": [0.01, 0.68, 7.4, 8.5, 9.2], "RPBE": [0.04, 0.68, 7.4, 8.5, 9.2], "bonds_at_the_saddle": "C–H 1.62 Å", "log10_prefactor": 14.4}, {"step": "CH3NC(CH3)NCH* → CH3NC(CH3)NC* + H*", "times": "2", "rev-vdW-DF2": [-0.38, 0.49, 9.2, 9.9, 10.4], "r²SCAN+rVV10": [-0.22, 0.64, 7.6, 8.6, 9.3], "optB88-vdW": [-0.38, 0.5, 9.0, 9.8, 10.3], "RPBE": [-0.53, 0.31, 11.1, 11.5, 11.7], "bonds_at_the_saddle": "C–H 1.45 Å", "log10_prefactor": 14.2}, {"step": "CH3NC(CH3)NC* → CH2NC(CH3)NC* + H*", "times": "2", "rev-vdW-DF2": [0.06, 0.78, 5.8, 6.9, 7.8], "r²SCAN+rVV10": [0.16, 0.83, 5.2, 6.5, 7.4], "optB88-vdW": [0.13, 0.89, 4.6, 6.0, 6.9], "RPBE": [0.33, 1.03, 3.2, 4.8, 5.9], "bonds_at_the_saddle": "C–H 1.54 Å", "log10_prefactor": 13.8}, {"step": "CH2NC(CH3)NC* → CHNC(CH3)NC* + H*", "times": "2", "rev-vdW-DF2": [-0.18, 0.5, 9.0, 9.7, 10.2], "r²SCAN+rVV10": [-0.24, 0.44, 9.7, 10.3, 10.7], "optB88-vdW": [-0.07, 0.62, 7.7, 8.7, 9.4], "RPBE": [-0.06, 0.67, 7.2, 8.3, 9.0], "bonds_at_the_saddle": "C–H 1.64 Å", "log10_prefactor": 14.1}, {"step": "CHNC(CH3)NC* → CNC(CH3)NC* + H*", "times": "2", "rev-vdW-DF2": [-0.72, 0.18, 13.0, 13.1, 13.1], "r²SCAN+rVV10": [-0.7, 0.17, 13.0, 13.1, 13.1], "optB88-vdW": [-0.7, 0.22, 12.5, 12.8, 12.9], "RPBE": [-0.85, 0.03, 13.0, 13.1, 13.1], "bonds_at_the_saddle": "C–H 1.44 Å", "log10_prefactor": 14.6}, {"step": "2 H* → H2*, with no saddle by assumption", "times": "6", "note": "Many starts of H2* fell apart as they relaxed on the learned potential PET-MAD, so the simulation lets it split and rejoin with no saddle, beside any path that has one. DFT didn't test that.", "reaction_energy_eV": {"rev-vdW-DF2": 0.82, "r²SCAN+rVV10": 0.85, "optB88-vdW": 0.79, "RPBE": 0.76}}, {"step": "H2* → H2(g)", "times": "6", "rev-vdW-DF2": [0.26, 0.26, 11.8, 12.2, 12.4], "r²SCAN+rVV10": [0.35, 0.35, 10.9, 11.4, 11.7], "optB88-vdW": [0.2, 0.2, 12.5, 12.7, 12.9], "RPBE": [0.0, 0.0, 13.0, 13.1, 13.1], "log10_prefactor": 14.4}, {"step": "Ni* → Ni(s)", "reaction_energy_eV": {"rev-vdW-DF2": -1.17, "r²SCAN+rVV10": -1.26, "optB88-vdW": -1.11, "RPBE": -1.05}}]}, {"dose": "O2", "sum": "2 CNC(CH3)NC* + 15/2 O2(g) → 4 CO2(g) + 4 HCN(g) + H2O(g) + 6 O*", "steps": [{"step": "O2(g) → O2*", "times": "15/2", "rev-vdW-DF2": [-1.67, 0.0, 5.2, 5.1, 5.1], "r²SCAN+rVV10": [-1.82, 0.0, 5.2, 5.1, 5.1], "optB88-vdW": [-1.73, 0.0, 5.2, 5.1, 5.1], "RPBE": [-0.91, 0.0, 5.2, 5.1, 5.1]}, {"step": "O2* → 2 O*, with no saddle by assumption", "times": "15/2", "note": "Many starts of O2* fell apart as they relaxed on the learned potential PET-MAD, so the simulation lets it split and rejoin with no saddle, beside any path that has one. DFT didn't test that.", "reaction_energy_eV": {"rev-vdW-DF2": -3.28, "r²SCAN+rVV10": -3.46, "optB88-vdW": -3.27, "RPBE": -3.09}}, {"step": "CNC(CH3)NC* + O* → CNC(CH3)(O)NC*", "times": "2", "rev-vdW-DF2": [1.42, 1.57, -4.1, -1.2, 0.8], "r²SCAN+rVV10": [1.32, 1.46, -2.9, -0.2, 1.7], "optB88-vdW": [1.38, 1.57, -4.1, -1.2, 0.8], "RPBE": [1.51, 1.89, -7.5, -4.0, -1.6], "bonds_at_the_saddle": "C–O 1.76 Å", "log10_prefactor": 12.6}, {"step": "CNC(CH3)(O)NC* → CH3C(O)NC* + CN*", "times": "2", "rev-vdW-DF2": [-0.75, 0.03, 12.8, 12.9, 12.9], "r²SCAN+rVV10": [-0.91, 0.02, 12.9, 13.0, 13.0], "optB88-vdW": [-0.74, 0.01, 13.0, 13.0, 13.1], "RPBE": [-0.84, 0.0, 13.0, 13.1, 13.1], "bonds_at_the_saddle": "C–N 1.74 Å", "log10_prefactor": 13.2}, {"step": "CH3C(O)NC* + O* → CH2C(O)NC* + OH*", "times": "2", "rev-vdW-DF2": [0.93, 1.25, 0.4, 2.4, 3.9], "r²SCAN+rVV10": [0.59, 1.13, 1.6, 3.4, 4.7], "optB88-vdW": [1.0, 1.26, 0.3, 2.3, 3.8], "RPBE": [1.43, 1.51, -2.5, 0.1, 1.9], "bonds_at_the_saddle": "C–H 1.60 Å, H–O 1.11 Å", "log10_prefactor": 13.4}, {"step": "CH2C(O)NC* → CH2CO* + CN*", "times": "2", "rev-vdW-DF2": [-0.09, 0.55, 8.7, 9.6, 10.3], "r²SCAN+rVV10": [-0.23, 0.66, 7.5, 8.7, 9.5], "optB88-vdW": [-0.04, 0.56, 8.6, 9.6, 10.3], "RPBE": [-0.03, 0.46, 9.7, 10.5, 11.0], "bonds_at_the_saddle": "N–C 1.97 Å", "log10_prefactor": 14.5}, {"step": "CH2CO* → CHCO* + H*", "times": "2", "rev-vdW-DF2": [-0.42, 0.43, 10.0, 10.6, 11.0], "r²SCAN+rVV10": [-0.39, 0.49, 9.4, 10.1, 10.6], "optB88-vdW": [-0.33, 0.55, 8.8, 9.6, 10.2], "RPBE": [-0.35, 0.49, 9.4, 10.0, 10.5], "bonds_at_the_saddle": "C–H 1.39 Å", "log10_prefactor": 14.4}, {"step": "CHCO* → CO* + CH*", "times": "2", "rev-vdW-DF2": [-0.83, 0.31, 10.2, 10.8, 11.2], "r²SCAN+rVV10": [-0.58, 0.49, 8.3, 9.2, 9.8], "optB88-vdW": [-0.88, 0.3, 10.3, 10.9, 11.2], "RPBE": [-0.91, 0.24, 10.9, 11.4, 11.7], "bonds_at_the_saddle": "C–C 1.80 Å", "log10_prefactor": 13.5}, {"step": "2 OH* → H2O* + O*", "rev-vdW-DF2": [0.25, 0.59, 7.3, 8.3, 9.1], "r²SCAN+rVV10": [0.7, 0.83, 4.8, 6.2, 7.3], "optB88-vdW": [0.26, 0.58, 7.4, 8.4, 9.1], "RPBE": [-0.01, 0.44, 8.9, 9.6, 10.2], "bonds_at_the_saddle": "O–H 1.65 Å, H–O 1.02 Å", "log10_prefactor": 13.5}, {"step": "H2O* → H2O(g)", "rev-vdW-DF2": [0.44, 0.44, 10.6, 11.2, 11.6], "r²SCAN+rVV10": [0.59, 0.59, 9.0, 9.9, 10.5], "optB88-vdW": [0.46, 0.46, 10.4, 11.0, 11.5], "RPBE": [0.05, 0.05, 13.0, 13.1, 13.1], "log10_prefactor": 15.1}, {"step": "CH* + O* → HCO*", "times": "2", "rev-vdW-DF2": [0.52, 1.46, -2.2, 0.5, 2.4], "r²SCAN+rVV10": [0.6, 1.5, -2.7, 0.2, 2.1], "optB88-vdW": [0.49, 1.47, -2.3, 0.4, 2.4], "RPBE": [0.38, 1.47, -2.3, 0.5, 2.4], "bonds_at_the_saddle": "C–O 1.78 Å", "log10_prefactor": 13.4}, {"step": "HCO* → CO* + H*", "times": "2", "rev-vdW-DF2": [-1.26, 0.21, 11.3, 11.7, 11.9], "r²SCAN+rVV10": [-1.22, 0.16, 11.8, 12.1, 12.2], "optB88-vdW": [-1.21, 0.25, 10.9, 11.3, 11.6], "RPBE": [-1.31, 0.22, 11.2, 11.6, 11.8], "bonds_at_the_saddle": "C–H 1.17 Å", "log10_prefactor": 13.5}, {"step": "CN* + H* → HCN*", "times": "4", "rev-vdW-DF2": [-0.07, 1.0, 3.3, 5.2, 6.5], "r²SCAN+rVV10": [0.06, 1.1, 2.3, 4.3, 5.7], "optB88-vdW": [-0.07, 1.02, 3.1, 5.0, 6.3], "RPBE": [-0.09, 1.0, 3.3, 5.2, 6.5], "bonds_at_the_saddle": "C–H 1.66 Å", "log10_prefactor": 13.9}, {"step": "HCN* → HCN(g)", "times": "4", "rev-vdW-DF2": [1.7, 1.7, -0.9, 2.2, 4.3], "r²SCAN+rVV10": [1.92, 1.92, -3.2, 0.3, 2.7], "optB88-vdW": [1.55, 1.55, 0.7, 3.5, 5.4], "RPBE": [0.83, 0.83, 8.3, 9.8, 10.8], "log10_prefactor": 17.1}, {"step": "CO* + O* → CO2*", "times": "4", "rev-vdW-DF2": [1.13, 1.62, -3.8, -0.8, 1.4], "r²SCAN+rVV10": [1.22, 1.52, -2.7, 0.1, 2.1], "optB88-vdW": [1.07, 1.62, -3.7, -0.7, 1.4], "RPBE": [0.49, 1.59, -3.4, -0.5, 1.6], "bonds_at_the_saddle": "O–C 1.59 Å", "log10_prefactor": 13.5}, {"step": "CO2* → CO2(g)", "times": "4", "rev-vdW-DF2": [0.15, 0.15, 12.5, 12.6, 12.7], "r²SCAN+rVV10": [0.22, 0.22, 11.8, 12.0, 12.2], "optB88-vdW": [0.21, 0.21, 11.9, 12.1, 12.3], "RPBE": [-0.08, 0.0, 13.0, 13.1, 13.1], "log10_prefactor": 14.0}]}, {"dose": "H2", "sum": "6 H2(g) + 6 O* → 6 H2O(g)", "steps": [{"step": "H2(g) → H2*", "times": "6", "rev-vdW-DF2": [-0.26, 0.0, 5.8, 5.7, 5.7], "r²SCAN+rVV10": [-0.35, 0.0, 5.8, 5.7, 5.7], "optB88-vdW": [-0.2, 0.0, 5.8, 5.7, 5.7], "RPBE": [0.0, 0.0, 4.2, 4.4, 4.5]}, {"step": "H2* → 2 H*, with no saddle by assumption", "times": "6", "note": "Many starts of H2* fell apart as they relaxed on the learned potential PET-MAD, so the simulation lets it split and rejoin with no saddle, beside any path that has one. DFT didn't test that.", "reaction_energy_eV": {"rev-vdW-DF2": -0.82, "r²SCAN+rVV10": -0.85, "optB88-vdW": -0.79, "RPBE": -0.76}}, {"step": "H* + O* → OH*", "times": "12", "rev-vdW-DF2": [0.22, 1.25, 1.0, 3.3, 4.9], "r²SCAN+rVV10": [0.03, 1.3, 0.5, 2.9, 4.5], "optB88-vdW": [0.19, 1.28, 0.8, 3.1, 4.7], "RPBE": [0.18, 1.23, 1.3, 3.5, 5.1], "bonds_at_the_saddle": "O–H 1.32 Å", "log10_prefactor": 14.3}, {"step": "2 OH* → H2O* + O*", "times": "6", "values": "as above"}, {"step": "H2O* → H2O(g)", "times": "6", "values": "as above"}]}]}, "competing_reactions": {"fastest_steps_of_each_reactant_and_ligand": {"Ni(Me-amd)2*": [{"step": "Ni(Me-amd)2* → Ni(CH3NC(CH3)NCH2)(Me-amd)* + H*", "values": "as above"}, {"step": "Ni(Me-amd)2* → Ni(Me-amd)* + Me-amd*", "rev-vdW-DF2": [0.27, 0.94, 5.5, 7.3, 8.5], "r²SCAN+rVV10": [0.03, 0.78, 7.2, 8.7, 9.7], "optB88-vdW": [0.16, 0.85, 6.5, 8.1, 9.2], "RPBE": [-0.67, 0.32, 12.1, 12.7, 13.1], "bonds_at_the_saddle": "Ni–N 2.97 Å", "log10_prefactor": 15.6}, {"step": "Ni(Me-amd)2* + O* → Ni(CH3NC(CH3)NCH2)(Me-amd)* + OH*", "rev-vdW-DF2": [0.0, 1.1, 2.9, 4.7, 6.0], "r²SCAN+rVV10": [-0.11, 1.01, 3.8, 5.5, 6.7], "optB88-vdW": [0.04, 1.13, 2.5, 4.4, 5.7], "RPBE": [0.13, 1.23, 1.5, 3.6, 5.0], "bonds_at_the_saddle": "C–H 1.63 Å, H–O 1.07 Å", "log10_prefactor": 14.4}, {"step": "Ni(Me-amd)2* → Ni(Me-amd)2(g)", "rev-vdW-DF2": [3.37, 3.37, -11.2, -5.0, -0.6], "r²SCAN+rVV10": [3.81, 3.81, -15.9, -8.9, -4.0], "optB88-vdW": [3.37, 3.37, -11.2, -5.0, -0.7], "RPBE": [-0.29, 0.0, 13.0, 13.1, 13.1], "log10_prefactor": 24.6}], "O2*": [{"step": "O2* → 2 O*", "rev-vdW-DF2": [-3.28, 0.04, 12.4, 12.4, 12.5], "r²SCAN+rVV10": [-3.46, 0.01, 12.7, 12.7, 12.7], "optB88-vdW": [-3.27, 0.04, 12.3, 12.4, 12.4], "RPBE": [-3.09, 0.07, 12.0, 12.1, 12.2], "bonds_at_the_saddle": "O–O 1.51 Å", "log10_prefactor": 12.7}, {"step": "O2* → O2(g)", "rev-vdW-DF2": [1.67, 1.67, -0.8, 2.2, 4.2], "r²SCAN+rVV10": [1.82, 1.82, -2.5, 0.8, 3.1], "optB88-vdW": [1.73, 1.73, -1.4, 1.7, 3.8], "RPBE": [0.91, 0.91, 7.3, 8.9, 10.0], "log10_prefactor": 16.9}], "H2*": [{"step": "H2* → 2 H*", "rev-vdW-DF2": [-0.82, 0.07, 13.0, 13.1, 13.1], "r²SCAN+rVV10": [-0.85, 0.07, 13.0, 13.1, 13.1], "optB88-vdW": [-0.79, 0.1, 12.8, 12.9, 12.9], "RPBE": [-0.76, 0.09, 12.9, 13.0, 13.0], "bonds_at_the_saddle": "H–H 1.13 Å", "log10_prefactor": 13.7}, {"step": "H2* → H2(g)", "values": "as above"}], "Me-amd*": [{"step": "Me-amd* → CH3NC(CH3)NCH2* + H*", "values": "as above"}, {"step": "Me-amd* + O* → CH3NC(CH3)NCH2* + OH*", "rev-vdW-DF2": [0.03, 1.16, 1.2, 3.1, 4.4], "r²SCAN+rVV10": [-0.07, 1.2, 0.9, 2.8, 4.1], "optB88-vdW": [0.07, 1.23, 0.5, 2.5, 3.9], "RPBE": [0.14, 1.5, -2.4, 0.1, 1.9], "bonds_at_the_saddle": "C–H 1.44 Å, H–O 1.17 Å", "log10_prefactor": 13.3}]}, "the_precursor_alone": {"about": "One dose and purge of the precursor on the clean face at 400 °C, in rev-vdW-DF2's simulation.", "gases_given_off_less_taken_up_per_nm2": {"H2(g)": 17, "HCN(g)": 9.5, "Ni(Me-amd)2(g)": -2.4, "C2H2(g)": 0.02}, "left_on_each_nm2": {"C2*": 4.7, "C*": 0.093}, "one_of_its_routes": "Ni(Me-amd)2(g) → Ni(s) + 4 HCN(g) + 7 H2(g) + 2 C2*", "steps": [{"step": "Ni(Me-amd)2(g) → Ni(Me-amd)2*", "values": "as above"}, {"step": "Ni(Me-amd)2* → Ni(CH3NC(CH3)NCH2)(Me-amd)* + H*", "values": "as above"}, {"step": "Ni(CH3NC(CH3)NCH2)(Me-amd)* → Ni(Me-amd)* + CH3NC(CH3)NCH2*", "values": "as above"}, {"step": "Ni(Me-amd)* → Ni* + Me-amd*", "values": "as above"}, {"step": "Me-amd* → CH3NC(CH3)NCH2* + H*", "values": "as above"}, {"step": "CH3NC(CH3)NCH2* → CH3NC(CH3)NCH* + H*", "times": "2", "values": "as above"}, {"step": "CH3NC(CH3)NCH* → CH3NC(CH3)NC* + H*", "times": "2", "values": "as above"}, {"step": "CH3NC(CH3)NC* → CH2NC(CH3)NC* + H*", "times": "2", "values": "as above"}, {"step": "CH2NC(CH3)NC* → CHNC(CH3)NC* + H*", "times": "2", "values": "as above"}, {"step": "CHNC(CH3)NC* → CNC(CH3)NC* + H*", "times": "2", "values": "as above"}, {"step": "CNC(CH3)NC* → CNC(CH2)NC* + H*", "times": "2", "rev-vdW-DF2": [0.64, 1.73, -4.0, -1.2, 0.9], "r²SCAN+rVV10": [0.63, 1.79, -4.7, -1.7, 0.4], "optB88-vdW": [0.65, 1.74, -4.2, -1.3, 0.8], "RPBE": [0.76, 2.08, -7.8, -4.3, -1.8], "bonds_at_the_saddle": "C–H 1.83 Å", "log10_prefactor": 14.0}, {"step": "CNC(CH2)NC* → CH2CNC* + CN*", "times": "2", "rev-vdW-DF2": [0.76, 1.44, -1.5, 1.1, 2.8], "r²SCAN+rVV10": [0.4, 1.38, -0.8, 1.6, 3.3], "optB88-vdW": [0.84, 1.5, -2.1, 0.6, 2.4], "RPBE": [1.3, 1.95, -6.9, -3.4, -0.9], "bonds_at_the_saddle": "C–N 1.92 Å", "log10_prefactor": 13.8}, {"step": "CH2CNC* → CH2C* + CN*", "times": "2", "rev-vdW-DF2": [-0.59, 0.42, 9.3, 10.0, 10.6], "r²SCAN+rVV10": [-0.79, 0.41, 9.4, 10.2, 10.7], "optB88-vdW": [-0.61, 0.4, 9.5, 10.2, 10.7], "RPBE": [-0.59, 0.4, 9.5, 10.3, 10.8], "bonds_at_the_saddle": "N–C 1.84 Å", "log10_prefactor": 13.7}, {"step": "CH2C* → CHC* + H*", "times": "2", "rev-vdW-DF2": [-0.03, 0.84, 5.4, 6.7, 7.6], "r²SCAN+rVV10": [-0.11, 0.75, 6.3, 7.5, 8.3], "optB88-vdW": [0.08, 0.96, 4.1, 5.6, 6.7], "RPBE": [0.16, 1.01, 3.6, 5.2, 6.4], "bonds_at_the_saddle": "C–H 1.34 Å", "log10_prefactor": 14.1}, {"step": "CHC* → C2* + H*", "times": "2", "rev-vdW-DF2": [0.51, 1.3, 1.0, 3.1, 4.7], "r²SCAN+rVV10": [0.42, 1.28, 1.2, 3.3, 4.8], "optB88-vdW": [0.53, 1.35, 0.4, 2.6, 4.2], "RPBE": [0.57, 1.35, 0.4, 2.7, 4.3], "bonds_at_the_saddle": "C–H 1.46 Å", "log10_prefactor": 14.5}, {"step": "CN* + H* → HCN*", "times": "4", "values": "as above"}, {"step": "HCN* → HCN(g)", "times": "4", "values": "as above"}, {"step": "2 H* → H2*, with no saddle by assumption", "times": "7", "values": "as above"}, {"step": "H2* → H2(g)", "times": "7", "values": "as above"}, {"step": "Ni* → Ni(s)", "values": "as above"}]}, "by_thermodynamics": {"about": "Each reactant's most favourable overall reaction by itself or with the film, whatever its rate, among the calculated solids and this network's gases, by rev-vdW-DF2's free energy at 300 °C.", "Ni(Me-amd)2": {"reaction": "Ni(Me-amd)2(g) → Ni(s) + 7/2 C(s) + 2 N2(g) + 9/2 CH4(g)", "electronic energy, and free energy at 200, 300 and 400 °C with each gas at 1 bar, in eV": {"rev-vdW-DF2": [-3.62, -7.42, -8.11, -8.79], "r²SCAN+rVV10": [-3.66, -7.45, -8.15, -8.83], "optB88-vdW": [-3.75, -7.54, -8.24, -8.92], "RPBE": [-4.39, -8.19, -8.88, -9.56]}, "agreement": "The functionals agree on the sign at 300 °C, where they differ by up to 0.77 eV, or 9% of its mean size."}, "O2": {"reaction": "2 Ni(s) + O2(g) → 2 NiO(s)", "electronic energy, and free energy at 200, 300 and 400 °C with each gas at 1 bar, in eV": {"rev-vdW-DF2": [-2.99, -2.14, -1.96, -1.79], "r²SCAN+rVV10": [-5.02, -4.16, -3.99, -3.82], "optB88-vdW": [-3.4, -2.54, -2.37, -2.2], "RPBE": [-2.08, -1.22, -1.05, -0.88]}, "agreement": "The functionals agree on the sign at 300 °C, where they differ by up to 2.94 eV, or 126% of its mean size."}, "H2": "none"}, "decomposition_in_the_gas": {"method": "Single points in Gaussian bases in our DFT code, on PBE0-D3(BJ) structures, for the single steps that a search with the learned potential OrbMol-v2 found likeliest. Saddles have transition-state theory's rates, and bonds that break without one a ceiling, from rejoining at every collision. The rates are for 10 Pa of the vapour in 100 Pa of N2, and are forward ones alone, so less is lost where the products rejoin. Surfaces, chains and routes of several steps aren't counted, and can be far faster. Against 5 measured rates of silanes' and aluminium alkyls' eliminations at high pressure, the rates were off by a mean factor of 18.1 in ωB97M-V, 19.8 in PBE0-D3(BJ) and 86.0 in r²SCAN-D4. As free-energy barriers, in ωB97M-V, 8 differences between them of over 0.2 eV (0.68 on average) were 29% off, and 100% had the right sign. So ωB97M-V missed our pass mark (tenfold, with differences under 50% off and 85% right in sign). No transition metal's rate was checked, nor the slowing at low pressure. These rates aren't in the simulation.", "Ni(Me-amd)2": {"fastest_at_400_°C": "Ni(Me-amd)2 → NiH(Me-amd) + CH3NC(CH3)NCH2", "doubts": ["Some of these results are doubtful; see the notes after them."], "log10 of a ceiling on the calculated channels' forward rate per second at 200, 300 and 400 °C": {"ωB97M-V": [-7.4, -2.3, 1.3], "PBE0-D3(BJ)": [-8.8, -3.4, 0.4], "r²SCAN-D4": [-7.5, -3.5, -0.3], "ωB97M(2)": [-10.5, -4.7, -1.8], "CCSD(T)": [-9.3, -5.1, -1.8]}, "notes_on_the_results": {"doubts": ["The fastest channel, Ni(Me-amd)2 → NiH(Me-amd) + CH3NC(CH3)NCH2, needs a change of spin, so its real rate may be lower by many powers of ten.", "ωB97M-V's energy of Ni(Me-amd)2 → NiH(Me-amd) + CH3NC(CH3)NCH2 is 43 kJ/mol below CCSD(T)'s 326 (both electronic), so the main value is unsure.", "The energy of Ni(Me-amd)2 → NiH(Me-amd) + CH3NC(CH3)NCH2 by ωB97M(2) lies 43 kJ/mol outside the other functionals' 283 to 305 (all electronic). Either side may be wrong."]}}, "O2": {"fastest_at_400_°C": "O2 → 2 O", "log10 of a ceiling on the calculated channels' forward rate per second at 200, 300 and 400 °C": {"ωB97M-V": [-48.3, -38.7, -32.0], "PBE0-D3(BJ)": [-49.1, -39.4, -32.5], "r²SCAN-D4": [-51.4, -41.2, -34.1], "ωB97M(2)": [-47.9, -38.4, -31.7], "CCSD(T)": [-45.8, -36.6, -30.2]}}, "H2": {"fastest_at_400_°C": "H2 → 2 H", "log10 of a ceiling on the calculated channels' forward rate per second at 200, 300 and 400 °C": {"ωB97M-V": [-39.8, -31.6, -25.8], "PBE0-D3(BJ)": [-38.0, -30.1, -24.5], "r²SCAN-D4": [-39.4, -31.3, -25.6], "ωB97M(2)": [-39.8, -31.6, -25.8], "CCSD(T)": [-40.2, -31.9, -26.1]}}}}, "simulated_growth": {"about": "Simulated every 25 °C. Growth is the metal's atoms a nm² in the last cycle, and counts from 0.15. It's unlimited, as in chemical vapour deposition, if it's over 30 or if a dose of the precursor by itself still deposits over a quarter as much after 200 to 1,900 s of it, on the shared steps, which lack any traps or routes that this cycle's add. That deposit may then still be changing, by tenfold or more. What one reactant deposits otherwise is named at about that share, and etching is a net loss of the metal. Such rates assume an endless supply of gas. Self-limited growth needn't be saturated, since the cycle may clear the residues that stop a reactant by itself. A window is where growth is self-limited, the metal's share of the deposit is within 9 at.% of the film's, the precursor doesn't go on depositing with its residues, and no foreign solid is named. One is named only if it's favoured at the end of every dose (in unlimited growth, of the precursor's), among the elements and the incomplete set of compounds, nearly all binary, that were calculated. The face also has to hold over one atom a nm² of each of its foreign elements, even if only in whole ligands, so a solid may be favoured within a window too. Of several, the one that gains most for each of its atoms is named, though another may be more stable. Where the cycles swing, and no solid passes that test in all of them, one that passes it in over half of them is named. All four functionals put every checked deposition from a halide, a carbonyl or RuO4 too far uphill, by about half of its enthalpy's mean size, so a lack of growth, or etching, may be false even where they agree.", "doubt": "With no Hubbard U, rev-vdW-DF2 forms NiO from its elements with a static energy of -1.50 eV, 40% less in size than r²SCAN+rVV10's -2.51, so it may miss an oxide. The precursor's carbon has no sink in the model's main runs, so any that stays shuts the face, and limits the growth by assumption. A lack of deposition by the precursor alone, or a window's upper end, is therefore no sign that it's stable. In the other limit, if its carbon can also become graphite with no barrier, which may be too easy, the precursor alone first goes on depositing at 300 °C in rev-vdW-DF2. Only bare C atoms and chains become graphite, so any other fragments can jam the face, and delay that by over 100 K. NiO leaves as fast as its vapour pressure in the model allows at 550 to 650 °C in RPBE. That rate is an upper bound, and the pressure can be several powers of ten off, so any etching, onset or end of growth there is unsure. At 100 and 150 °C in r²SCAN+rVV10 the cycles don't settle, but swing, and their mean is given. Such swings need the model's uniform layer, and may not be real.", "rev-vdW-DF2": {"outcomes": {"50 °C": "no growth of Ni", "75 to 100 °C": "no growth of Ni, with solid C favoured", "125 °C": "self-limited growth, with solid C favoured", "150 to 650 °C": "self-limited growth"}, "°C": [100, 150, 200, 250, 300, 350, 400], "Ni in a cycle": [0.1, 0.37, 0.57, 0.97, 1.4, 1.9, 2.4], "Ni from the precursor alone, with no sink for its carbon": [0, 0, 0, 0, 0, 0, 0], "Ni from the precursor alone, if its residues can form solids, and its carbon graphite, with no barrier": [0, 0, 0, 0.014, 0.46, 2.5, 13], "still_changing_in_the_last_cycle": "125 °C", "C left in broken ligands by its first dose": [12, 12, 12, 12, 11, 7.5, 9.5], "at_100_°C_where_the_cycles_give_no_growth": {"left_on_each_nm2": {"CH3C(O)NC*": 4.4, "O*": 4.0, "NH*": 0.53, "H*": 0.2}, "most_limiting_step": "CH3C(O)NC* + O* → CH2C(O)NC* + OH*, in the dose and purge of O2. Its barrier on the bare face is 1.25 eV. Made ten times faster both ways, it raises the growth a few cycles later from 0.1 to 0.61, the most of 37 tried that pile up no residue. Over the last 20 of 200 more cycles the mean growth is 0.41 with that haste, and 0.1 without."}}, "r²SCAN+rVV10": {"outcomes": {"50 to 75 °C": "no growth of Ni, with solid NiO favoured", "100 to 125 °C": "no growth of Ni, with solid C favoured", "150 to 200 °C": "self-limited growth", "225 °C": "self-limited growth, with solid C favoured", "250 to 650 °C": "self-limited growth"}, "°C": [100, 150, 200, 250, 300, 350, 400], "Ni in a cycle": [0.011, 0.81, 1.3, 1.2, 1.4, 1.8, 2.3], "Ni from the precursor alone, with no sink for its carbon": [0, 0, 0, 0, 0, 0, 0], "Ni from the precursor alone, if its residues can form solids, and its carbon graphite, with no barrier": [0, 0, 0, 0.0083, 0.18, 1.8, 8.4], "where_the_layer_swings_from_cycle_to_cycle_so_that_the_last_ones'_mean_is_given": "100 and 150 °C", "C left in broken ligands by its first dose": [15, 15, 15, 14, 12, 9.0, 9.4], "at_125_°C_where_the_cycles_give_no_growth": {"left_on_each_nm2": {"CH3C(O)NC*": 5.1, "O*": 1.7, "H*": 0.69, "CNC(CH3)NC*": 0.07}, "most_limiting_step": "CN* + H* → HCN*, in the dose and purge of O2. Its barrier on the bare face is 1.10 eV. Made ten times faster both ways, it raises the growth a few cycles later from 0.027 to 0.15, the most of 44 tried that pile up no residue. Over the last 20 of 200 more cycles the mean growth is 0.28 with that haste, and 0.027 without."}}, "optB88-vdW": {"outcomes": {"50 °C": "no growth of Ni, with solid NiO favoured", "75 to 100 °C": "no growth of Ni, with solid C favoured", "125 °C": "self-limited growth, with solid C favoured", "150 to 650 °C": "self-limited growth"}, "°C": [100, 150, 200, 250, 300, 350, 400], "Ni in a cycle": [0.092, 0.68, 0.88, 1.1, 1.5, 1.7, 2.4], "Ni from the precursor alone, with no sink for its carbon": [0, 0, 0, 0, 0.017, 0, 0], "Ni from the precursor alone, if its residues can form solids, and its carbon graphite, with no barrier": [0, 0, 0, 0.0057, 0.35, 2.0, 8.5], "C left in broken ligands by its first dose": [12, 12, 12, 12, 11, 7.1, 9.4], "at_100_°C_where_the_cycles_give_no_growth": {"left_on_each_nm2": {"O*": 4.8, "CH3C(O)NC*": 4.5, "NH*": 0.47, "CN*": 0.19}, "most_limiting_step": "CH3C(O)NC* + O* → CH2C(O)NC* + OH*, in the dose and purge of O2. Its barrier on the bare face is 1.26 eV. Made ten times faster both ways, it raises the growth a few cycles later from 0.091 to 0.4, the most of 39 tried that pile up no residue. Over the last 20 of 200 more cycles the mean growth is 0.37 with that haste, and 0.09 without."}}, "RPBE": {"outcomes": {"50 to 575 °C": "no growth of Ni", "600 to 650 °C": "etching"}, "°C": [100, 150, 200, 250, 300, 350, 400], "Ni in a cycle": [0, 0, 0, 0, 0, 0, 0], "Ni from the precursor alone, with no sink for its carbon": [0, 0, 0, 0, 0, 0, 0], "Ni from the precursor alone, if its residues can form solids, and its carbon graphite, with no barrier": [0, 0, 0, 0, 0, 0, 0], "C left in broken ligands by its first dose": [0, 0, 0, 0, 0, 0, 0], "at_400_°C_where_the_cycles_give_no_growth": {"left_on_each_nm2": {}}}, "rev-vdW-DF2, if every adsorbate crowds every other": {"50 °C": "no growth of Ni, with solid NiO favoured", "75 °C": "no growth of Ni, with solid C favoured", "100 °C": "no growth of Ni, with solid NiO favoured", "125 to 150 °C": "no growth of Ni, with solid C favoured", "175 to 250 °C": "self-limited growth, with solid C favoured", "275 to 650 °C": "self-limited growth"}}, "one_simulated_cycle": {"about": "Cycle 14 of rev-vdW-DF2's simulation at 275 °C, on each nm². Only the largest amounts are given.", "doses": [{"dose": "Ni(Me-amd)2", "gases_given_off_less_taken_up": {"H2(g)": 7.3, "Ni(Me-amd)2(g)": -1.2, "HCN(g)": 0.28, "N2(g)": 0.26}, "left_after_its_purge": {"CNC(CH3)NC*": 2.2, "N*": 1.7, "CNC(CH2)NC*": 0.12}}, {"dose": "O2", "gases_given_off_less_taken_up": {"O2(g)": -12, "CO2(g)": 4.6, "H2O(g)": 2.6, "HCN(g)": 1.4, "H2(g)": 0.065, "CH2CO(g)": 0.051}, "left_after_its_purge": {"O*": 9.5, "CN*": 3.3, "NO*": 1.7}}, {"dose": "H2", "gases_given_off_less_taken_up": {"H2(g)": -15, "H2O(g)": 11, "HCN(g)": 2.2, "CH4(g)": 0.89, "NH3(g)": 0.37, "C2H4(g)": 0.072}, "left_after_its_purge": {"N*": 2.3}}]}, "simulated_window_up_to_400_°C": {"rev-vdW-DF2": "150 to 400 °C", "r²SCAN+rVV10": "150 to 200 and 250 to 400 °C", "optB88-vdW": "150 to 400 °C", "RPBE": "none", "agreement": "The functionals disagree on whether there is one.", "rev-vdW-DF2, if every adsorbate crowds every other": "275 to 400 °C", "what the precursor's own deposition leaves of each window if its carbon can also become graphite with no barrier": {"rev-vdW-DF2": "150 to 275 °C", "r²SCAN+rVV10": "150 to 200 and 250 to 300 °C", "optB88-vdW": "150 to 300 °C"}, "caveat": "Within rev-vdW-DF2's window, a long dose of the precursor by itself favours solid C. It might go on decomposing on that solid, which the model can't show, so a real window may end far lower.", "solids_within_a_cycle": "At 275 °C rev-vdW-DF2 favours solid C after Ni(Me-amd)2, by 0.73 eV an atom; and NiO after O2, by 0.42 eV an atom. The model keeps such atoms on top, for another dose to remove, so a real film may be less pure, or that solid.", "self-limited growth, without the window's other conditions": {"rev-vdW-DF2": "125 to 400 °C", "r²SCAN+rVV10": "150 to 400 °C", "optB88-vdW": "125 to 400 °C", "RPBE": "none"}}}